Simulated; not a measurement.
{"formula": "Y2CoIn8", "space_group": "P4/mmm", "property": "Bader charges", "method": {"name": "r²SCAN, with Bader's analysis of the density", "program": "our DFT code", "known_error": "In our tests on over 100 crystals, our DFT code's and VASP's mean charges of an element differed by 0.01 e in the median, and by about 0.3 e at most, in perchlorates, where our DFT code's match a calculation with all the electrons."}, "notes": ["Sites are numbered by element in the order of the structure's list, and are given only where an element's atoms differ by 0.05 e or more.", "A Bader charge is not an oxidation state: in a salt it's usually smaller, and in an alloy it also counts how the atoms share the space.", "Our own script averages the atoms' charges, and gives any maximum of the density on a bond between two like atoms of a non-metal or metalloid to those atoms.", "Electrons between the atoms, as in an electride, count as an atom's unless the density has a maximum there."], "caution": "The crystal's structure or ground state is in some doubt; see the notes after the results.", "structure": {"cell": {"a": 4.566, "c": 12.094}, "sites": [["Y", "2g", 0, 0, 0.3066], ["Co", "1a", 0, 0, 0], ["In", "2e", 0, 0.5, 0.5], ["In", "2h", 0.5, 0.5, 0.3063], ["In", "4i", 0, 0.5, 0.1184]], "relaxed_in": "r²SCAN", "starting_structure": "a calculated one from the Materials Project"}, "values": {"mean_charges_e": {"Y": 1.46, "Co": -0.48, "In": -0.31}, "charges_of_unlike_sites_e": {"In1": -0.47, "In2": -0.53, "In3": -0.11}, "mean_basin_volumes_Å3": {"Y": 16.9, "Co": 15.8, "In": 25.3}}, "ground_state": {"method": "r²SCAN", "program": "our DFT code", "energy_above_hull_meV_per_atom": 0, "magnetic_order": "antiferromagnetic", "kind_of_order_is_decided_in_this_method": false}, "notes_on_the_results": {"notes": ["The remaining notes are on the crystal's structure and ground state.", "The magnetic order is undecided, since the lowest states are too close to rank with confidence. Only some starts reach its moments, and DFT often gives such a metal moments that the real one lacks, so this one's may not be real."]}, "run_times": {"this_property": ["Our DFT code, r²SCAN single point with Bader charges (22 atoms, 200 k-points, spin-polarised): 44 s on 16 vCPUs (AMD EPYC)."]}}